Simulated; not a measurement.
{"film": "Ni2Si", "face": "δ-Ni₂Si(100)", "precursor": "NiCp2", "co_reactants": ["SiHCl3", "H2"], "abbreviations": {"CpH": "cyclopentadiene, C5H6", "Cp": "cyclopentadienyl, C5H5"}, "about": "A calculated cycle of thermal atomic layer deposition (ALD), in growth on one face of the film itself, so it says nothing of nucleation on another material. Its values are calculated, and use a measurement only where they say so. The precursor and the process may never have been tried, and volatility wasn't calculated. * marks an adsorbed species, (g) a gas and (s) a solid. Formulas show which atoms are joined, and no multiple bonds.", "caveat": "In rev-vdW-DF2's tests of this slab with Cl, CO and an adatom, a finer k-mesh than the energies' moved an energy of adsorption by up to 0.007 eV (0.5%), a wider cell (where the site was the same) by 0.009 eV (0.7%), and more held layers by 0.07 eV (5.0%), where the percentages are of those energies' mean size. The film is taken to be this form of the crystal, though it may grow in another, or be amorphous.", "series": ["Thermal ALD on δ-Ni₂Si(100) with SiHCl3 and then H2, in which the metal's precursor changes", "Thermal ALD on δ-Ni₂Si(100) from NiCp2, in which the co-reactant changes", "Thermal ALD from NiCp2 and SiHCl3 and then H2, in which the film or its face changes"], "conditions": "NiCp2 at 10 Pa for 2 s, then SiHCl3 at 100 Pa for 10 s, then H2 at 100 Pa for 10 s, each followed by 5 s in vacuum.", "method": {"slab": "The slab was cut from the crystal at rev-vdW-DF2's lattice (a = 5.016, b = 3.715, c = 7.040 Å), and is 6.9 Å thick, with its lowest 44% of atoms held and Ni outermost. In rev-vdW-DF2 it had the lowest surface energy, by only 1 to 3%, of 57 endings of 9 low-index faces that aren't polar, each in its smallest cell, at chemical potentials midway between those of the film's equilibria with its two neighbouring solids.", "dft": "Plane-wave PAW DFT in our DFT code. Each adsorbed fragment and each step was calculated alone on a slab about 11 to 14 Å wide. Learned potentials proposed poses and paths, and rev-vdW-DF2 gave the structures and the adsorbates' harmonic vibrations. r²SCAN+rVV10, optB88-vdW and RPBE are single points on those. optB88-vdW is close kin to rev-vdW-DF2, so their agreement shows little. RPBE has no dispersion, and can leave a molecule unbound on those structures, which acts as a false barrier to its landing, so its kinetics means little for bulky precursors.", "network": "The steps were listed by rule: the loss of each ligand, the scissions of small fragments, chosen transfers of H and of ligands, and the ways to volatile products. A step outside that list may be faster. A metal complex or silane that any of our cycles doses is taken only in the pose in which it lands, even where a step makes it on the face. Some have a form that is lower by 0.2 to about 2 eV, so such a step can be far too slow. A larger ligand breaks down only by the one or two routes that a rough search with the learned potential PET-MAD found easiest, and takes H in one order. That choice matters: for one Ru precursor, adding other cycles' carbon fragments cut the growth 7 to 600 times, and the precursor's own deposition thousands of times.", "rates": "Harmonic transition-state theory, on the adsorbates' own modes less a saddle's lowest, with those under 50 cm⁻¹ raised to that, and ideal gases with their full entropy. There's no tunnelling, and equivalent paths count once. Diffusion and a molecule's landing in its adsorbed state are assumed to have no barrier. An atom joins or leaves a solid, with no barrier, as a bare adatom. On a flat face a lone one usually lies well above the solid, so the last ligand may leave more easily at a real step or island. A metal atom can also do so with one of the face's O, as at a kink, and in a further run with one halogen. Either can give etching, which may or may not be real. Where DFT's layers of a compound film's own elements, or of Al or Zn, gather into islands, atoms also pass straight between those and the solids, which can speed etching as well as growth, though a step's values are a lone adatom's. Other atoms first have to leave theirs.", "simulation": "Our own mean-field rate equations, with 15 sites a nm² and nothing fitted to measurements, ran from the clean face for up to 100 cycles. Residues can go on building up for thousands, so even a growth that isn't marked as still changing may later fall, or stop. By-products never return, one with a metal, Si or B but no C or H leaves no faster than its vapour pressure in that functional allows (where it isn't also a reactant, and the calculated solids and 100 Pa of O2 can make it up; RPBE's is often many powers of ten above the others', and can give false etching), and the face keeps its structure. In a cycle, residues stay on top and block the face, and a solid that their chemical potentials favour is only noted. The precursor was also run by itself, on the steps that all its cycles on this face share, and once more with its metal's carbides, nitrides, oxides and phosphides free to grow and one atomic layer of the film within reach. Any carbon of its own can also become graphite, with no barrier, in a third such run, and in no other. In those three its own O, and its N except on a nitride, are crowded as its other fragments are. No other solid has a surface of its own, so the model can miss the growth of an oxide that ends a real window. The cycles ended sooner only where they repeated exactly, or were very slow to integrate. Any others are marked as still changing if their deposit varied by over 5% plus 0.005 atoms a nm² in the last 30, unless they swing. A swing's mean can depend on the time steps. The metal and each calculated compound of the film's two elements can grow, with no barrier to nucleation or to mixing, though a bare metal atom reaches a compound only through its pure solid, and one atomic layer of the earlier film can react in each cycle, or in the whole of a reactant's run by itself. Many windows rest on that depth. Si or B that nothing takes up stays adsorbed, so its dose limits itself by assumption. Bare foreign adatoms that are under 1e-20 a site name no solid, unless the face also holds islands of them, or bare carbon chains.", "crowding": "A fragment's binding weakens as in DFT's layers of it, or of one with the same two or more atoms other than H, and steeply beyond the densest, which a small cell can make too sharp for a large ligand. Any other, and NH3, is raised by the layer's spreading pressure times its van der Waals footprint, and if it's volatile by at most its binding. Any attraction in DFT's layers is left out, unless single atoms gather into islands. A gas with a calculated vapour pressure counts as volatile above 1e-4 Pa, a sharp switch that can itself start or stop the growth. Only this cycle's own layers lend their curves, so another cycle on this face may crowd the same fragment differently. A molecule that may lie on top of the layer takes almost no room, so one that evaporates slowly can pile up past a layer. A metal complex's saddle is raised as its reactants are, and any other by the mean of its two sides. There are no hydrogen bonds between unlike species, so NH3 and H2O are hindered too much. In 5678 of our rev-vdW-DF2 calculations of a fragment or a saddle in a layer of another, made after this rule was chosen, the mean rise was 0.52 eV, and 0.80 eV by this rule, whose mean error was 0.50 eV (77% of the rises' mean size). 40% of those layers were of O, CO, Cl or F, and 75% on pure metals. A full layer can jam, since a step's products need their whole size in it, which can give a false lack of growth. Growth can be very sensitive to those sizes: making one residue 7% smaller cut one cycle's a hundredfold, and giving fragments that differ only in H their own sizes, in place of one, moved some onsets by over 200 K, in several functionals alike. The model also assumes that H crowds only H, that bare metal atoms crowd only each other, that a co-reactant's own O, N, halogen, Si, B, Al or Zn species crowd only each other (but for O beside a halide or oxide precursor), and that all the rest crowd each other. In DFT's layers those groups do crowd each other. The assumption stands in for a real layer's defects and for reactions on top of it, so the groups' amounts can add up to more than a real face holds. One further run has a single group. Where a layer was calculated in two cells, and its lone fragment binds more strongly in the wider one than in the narrower, that gain is left out, as is any smaller repulsion."}, "checks_against_measurements": ["This model missed our pass mark against published processes (70% of each outcome right, and temperatures within 50 K, better than guessing their median and 75% in order). So did an earlier version, whose cases guided its changes. It ran at its own doses, on flat faces, and is fitted to no case, but wasn't built blind to any. Growth counted, self-limited or not, at any temperature that the paper tried, unless one foreign solid stayed favoured. The figures are rev-vdW-DF2's. Its new cases are too few for a pass. Of 6 processes that grew the metal, it grew it in 3, but all of those are just old cases with one more dose. In 6 that grew an oxide or a nitride, it grew no metal, but nothing else either. For 7 precursors, its temperatures of decomposition were a mean 219 K from the published ones (42% of the absolute temperature; +162 K with its sign), or 120 K (23%; +40 K) if their carbon can become graphite, against 85 K for guessing their median. Many of the published ones are only upper bounds, and one is disputed. On the old cases, which are no test of the changes, it grew the metal in 19 of the 24 that did (RPBE in 4, and rev-vdW-DF2 in 2 if every adsorbate crowds every other), and wrongly in 3 of the 11 that didn't. It was off by 78 K (16%; +58 K) in 18 lowest reported temperatures of growth, against 47 K for guessing, and by 267 K (50%; +255 K) in 8 of decomposition, or 126 K (24%; +37 K) with graphite, against 86 K. Temperatures outside 50 to 650 °C count as those ends, and without graphite 9 of the 15 precursors didn't decompose below 650 °C. Most of the processes that grew the metal burn the ligands of Ru, Rh or Ir, and none confirms the model's growth from a chloride, or of a silicide or an aluminide.", "Against the tabulated enthalpies of 26 whole reactions of 12 precursors (halides, carbonyls and RuO₄), for each molecule of precursor, the mean absolute error was 1.57 eV (47% of the mean size) in rev-vdW-DF2, 1.59 (47%) in r²SCAN+rVV10, 1.94 (57%) in optB88-vdW and 1.76 (52%) in RPBE. Every one was too far uphill in every method, so the methods' spread doesn't show this error. VASP repeated three of them in all but RPBE, and was a further 0.05 to 0.36 eV uphill (2% to 13% of the error). In rev-vdW-DF2, 93 differences between them of over 0.3 eV (5.1 on average) were 15% off, and 95% had the right sign. So rev-vdW-DF2 missed our pass mark (0.5 eV and 15%). For 3 that burn two precursors' ligands, the mean absolute error was 5.53 eV (8.9% of the mean size) in rev-vdW-DF2, 4.46 (7.1%) in r²SCAN+rVV10, 5.67 (9.1%) in optB88-vdW and 4.88 (7.8%) in RPBE. So rev-vdW-DF2 missed our pass mark (the same).", "Against 15 barriers of small molecules on Ru, Rh, Ir and NiAl, derived from measurements (three are those of functionals that match molecular beams, one of them RPBE), the mean absolute error was 0.41 eV (46% of the mean size) in rev-vdW-DF2, 0.50 (55%) in r²SCAN+rVV10, 0.35 (39%) in optB88-vdW and 0.16 (18%) in RPBE. On average rev-vdW-DF2 put the 7 from the gas 0.56 eV (77%) too low, the 5 splittings on the surface 0.29 eV (31%) too low and the 3 recombinations 0.28 eV (22%) too high. In rev-vdW-DF2, 29 differences between them of over 0.2 eV (0.87 on average) were 58% off, and 86% had the right sign. So rev-vdW-DF2 missed our pass mark (0.2 eV and 25%, with differences under 50% off and 85% right in sign). RPBE met it. Trends between faces are barely tested. No measured case had a halogen, a precursor or a large ligand, or was on Mo or a silicide.", "Against 9 binding energies of H, O and small molecules on Ru, Rh and Ir, derived from measurements, the mean absolute error was 0.33 eV (29% of the mean size) in rev-vdW-DF2, 0.49 (43%) in r²SCAN+rVV10, 0.33 (29%) in optB88-vdW and 0.29 (25%) in RPBE. In rev-vdW-DF2, all of them were too strong. RPBE's error is mostly that of NH₃ and two alkanes, which it binds too weakly or not at all. In rev-vdW-DF2, 7 differences between them of over 0.2 eV (0.61 on average) were 25% off, and 100% had the right sign. So rev-vdW-DF2 missed our pass mark (0.2 eV and 25%, with differences under 50% off and 85% right in sign). Trends between faces are barely tested. No measured case had a halogen, a precursor or a large ligand, or was on Mo or a compound."], "this_network": {"fragments": 72, "steps": {"with a saddle": 94, "with no saddle on their lowest proposed path": 2, "with an estimated top": 1, "dropped, since a fragment of theirs falls apart by itself": 1}, "layers": 14}, "how_steps_are_given": "Each functional's list is the reaction energy and the barrier (electronic, in eV), and log10 of the rate constant per second at 200, 300 and 400 °C. All are for the bare face, and count from reactants that lie apart, so crowding changes them. A rate is the constant times each reactant's coverage, and a landing's is for one site at its dose's pressure. The bonds and the prefactor are rev-vdW-DF2's, and the prefactor goes with the electronic barrier at 300 °C. The lists of fastest steps rank only scissions, chosen transfers and desorption, and not additions or most other reverse steps, which may be faster.", "cycle": {"simulation": "rev-vdW-DF2's at 300 °C", "outcome": "self-limited growth; a dose converts or removes nearly all of the main solid within reach, so the amounts may depend on that assumed depth", "its last cycle's balance for each Ni atom, to two figures, without traces but with side reactions, which an endless supply of gas can make huge": "NiCp2(g) + 130 SiHCl3(g) → 0.49 Ni2Si(s) + 0.049 cyclo[CH2CH2CH2CHCH](g) + 60 SiCl4(g) + 1.9 CpH(g) + 73 SiCl2(g) + 58 H2(g) + 15 HCl(g)", "route": "One closed route along that cycle's net flows, for one unit of Ni2Si. Others run beside it, so its net reaction needn't be the balance.", "net": {"reaction": "2 NiCp2(g) + 2 SiHCl3(g) + 2 H2(g) → Ni2Si(s) + SiCl4(g) + 4 CpH(g) + 2 HCl(g)", "electronic energy, and free energy at 200, 300 and 400 °C with each gas at 1 bar, in eV": {"rev-vdW-DF2": [-1.97, -2.49, -2.65, -2.79], "r²SCAN+rVV10": [-1.11, -1.63, -1.79, -1.94], "optB88-vdW": [-1.69, -2.21, -2.37, -2.51], "RPBE": [-1.93, -2.45, -2.6, -2.75]}, "agreement": "The functionals agree on the sign at 300 °C, where they differ by up to 0.86 eV, or 37% of its mean size.", "by_other_methods": {"about": "Enthalpy at 298 K, partly from measurement. The gases and the solid's free atoms are in each method, in Gaussians, with rev-vdW-DF2's vibrations. The atoms condense by their elements' measured enthalpies of sublimation (CRC Handbook, 2000), and a compound forms from its elements in rev-vdW-DF2. It has no spin–orbit coupling, whose lowering of a heavy atom would put deposition further downhill. No rate or simulation uses it. Against the tabulated enthalpies of 12 reductions of gaseous halides and oxides by H₂, the mean absolute error was 0.46 eV (20% of the mean size) in ωB97M-V, 0.55 (23%) in ωB97M(2) and 0.35 (15%) in CCSD(T). So ωB97M-V missed our pass mark (0.5 eV and 15%). On the 26 reactions by which the slabs' methods were checked, the mean absolute error was 0.72 eV (21% of the mean size) in ωB97M-V, 0.85 (25%) in ωB97M(2) and 0.32 (9.4%) in CCSD(T). On the 3 that burn ligands, the mean absolute error was 1.68 eV (2.7% of the mean size) in ωB97M-V, 1.68 (2.7%) in ωB97M(2) and 0.32 (2.1%) in CCSD(T) (on the 1 that gave a value). No scored case had Rh or Ir. The double hybrid ωB97M(2) can break down on Ni and Co complexes: it gives 4.0 eV for Ni(CO)4 → Ni + 4 CO, over twice CCSD(T)'s 1.9. No scored case had Co.", "enthalpy_at_25_°C_eV": {"CCSD(T)": -0.51, "ωB97M-V": -1.66, "ωB97M(2)": 0.18}}}, "doses": [{"dose": "NiCp2", "sum": "3.543 Ni2Si(s) + 2 NiCp2(g) → 0.2286 Ni31Si12(s) + 8/5 Ni(cyclo[CCHCHCHCH])(Cp)* + 2/5 Ni* + 4/5 cyclo[CH(Si)CHCHCHCH]* + 4/5 H2(g)", "steps": [{"step": "NiCp2(g) → NiCp2*", "times": "2", "rev-vdW-DF2": [-1.74, 0.0, 3.8, 3.7, 3.7], "r²SCAN+rVV10": [-1.61, 0.0, 3.8, 3.7, 3.7], "optB88-vdW": [-1.68, 0.0, 3.8, 3.7, 3.7], "RPBE": [-0.43, 0.0, 2.8, 2.1, 1.7]}, {"step": "NiCp2* → Ni(Cp)* + (Cp)*", "times": "2", "note": "Its top is the highest of several saddles.", "rev-vdW-DF2": [-2.47, 0.64, 7.1, 8.1, 8.8], "r²SCAN+rVV10": [-2.49, 0.71, 6.3, 7.5, 8.3], "optB88-vdW": [-2.37, 0.72, 6.3, 7.5, 8.3], "RPBE": [-1.6, 1.12, 2.0, 3.9, 5.2], "bonds_at_the_saddle": "Ni–C 2.04 Å", "log10_prefactor": 13.8}, {"step": "Ni(Cp)* → Ni(cyclo[CCHCHCHCH])* + H*", "times": "2/5", "rev-vdW-DF2": [0.58, 0.79, 6.1, 7.2, 8.1], "r²SCAN+rVV10": [0.54, 0.74, 6.5, 7.6, 8.4], "optB88-vdW": [0.72, 0.96, 4.2, 5.8, 6.8], "RPBE": [0.68, 0.96, 4.2, 5.7, 6.8], "bonds_at_the_saddle": "C–H 1.91 Å", "log10_prefactor": 14.2}, {"step": "Ni(cyclo[CCHCHCHCH])* → Ni* + cyclo[CCHCHCHCH]*", "times": "2/5", "rev-vdW-DF2": [0.41, 0.71, 4.7, 6.1, 7.0], "r²SCAN+rVV10": [0.43, 0.78, 4.0, 5.4, 6.5], "optB88-vdW": [0.34, 0.64, 5.4, 6.7, 7.5], "RPBE": [0.25, 0.64, 5.5, 6.7, 7.6], "bonds_at_the_saddle": "Ni–C 3.31 Å", "log10_prefactor": 12.3}, {"step": "(Cp)* → cyclo[CCHCHCHCH]* + H*", "times": "6/5", "rev-vdW-DF2": [0.65, 1.02, 2.5, 4.3, 5.6], "r²SCAN+rVV10": [0.5, 0.87, 4.2, 5.7, 6.7], "optB88-vdW": [0.74, 1.11, 1.6, 3.5, 4.9], "RPBE": [0.62, 1.07, 2.0, 3.9, 5.2], "bonds_at_the_saddle": "C–H 1.82 Å", "log10_prefactor": 13.3}, {"step": "Ni(Cp)* + cyclo[CCHCHCHCH]* → Ni(cyclo[CCHCHCHCH])(Cp)*", "times": "8/5", "rev-vdW-DF2": [-0.52, 0.05, 12.9, 12.9, 12.9], "r²SCAN+rVV10": [-0.52, 0.04, 13.0, 13.0, 13.0], "optB88-vdW": [-0.47, 0.12, 12.2, 12.3, 12.3], "RPBE": [-0.36, 0.17, 11.6, 11.8, 11.9], "bonds_at_the_saddle": "Ni–C 2.55 Å", "log10_prefactor": 13.3}, {"step": "2 H* → H2*", "times": "4/5", "rev-vdW-DF2": [-0.04, 0.4, 9.3, 10.1, 10.7], "r²SCAN+rVV10": [-0.05, 0.37, 9.7, 10.4, 10.9], "optB88-vdW": [-0.09, 0.4, 9.4, 10.2, 10.7], "RPBE": [-0.01, 0.47, 8.7, 9.6, 10.2], "bonds_at_the_saddle": "H–H 1.59 Å", "log10_prefactor": 13.7}, {"step": "H2* → H2(g)", "times": "4/5", "rev-vdW-DF2": [0.58, 0.58, 9.0, 9.9, 10.6], "r²SCAN+rVV10": [0.73, 0.73, 7.4, 8.6, 9.5], "optB88-vdW": [0.52, 0.52, 9.7, 10.5, 11.1], "RPBE": [0.37, 0.37, 11.2, 11.7, 12.1], "log10_prefactor": 15.0}, {"step": "31/7 Ni2Si(s) → 2/7 Ni31Si12(s) + Si*", "times": "4/5", "reaction_energy_eV": {"rev-vdW-DF2": 0.79, "r²SCAN+rVV10": 0.94, "optB88-vdW": 0.69, "RPBE": 0.68}}, {"step": "(Cp)* + Si* → cyclo[CH(Si)CHCHCHCH]*", "times": "4/5", "rev-vdW-DF2": [-0.32, 0.34, 8.3, 9.0, 9.5], "r²SCAN+rVV10": [-0.57, 0.21, 9.8, 10.2, 10.5], "optB88-vdW": [-0.26, 0.37, 8.0, 8.7, 9.3], "RPBE": [-0.25, 0.37, 8.0, 8.7, 9.3], "bonds_at_the_saddle": "Si–C 2.94 Å", "log10_prefactor": 12.0}]}, {"dose": "SiHCl3", "sum": "0.2286 Ni31Si12(s) + 2/5 Ni* + 2 SiHCl3(g) → 3.743 Ni2Si(s) + SiCl4(g) + 2 HCl(g)", "steps": [{"step": "SiHCl3(g) → SiHCl3*", "times": "2", "rev-vdW-DF2": [-1.57, 0.0, 4.8, 4.8, 4.8], "r²SCAN+rVV10": [-1.81, 0.0, 4.8, 4.8, 4.8], "optB88-vdW": [-1.52, 0.0, 4.8, 4.8, 4.8], "RPBE": [-0.62, 0.0, 4.8, 4.8, 4.8]}, {"step": "SiHCl3* → SiCl3* + H*, with no saddle by assumption", "times": "2", "note": "Many starts of SiHCl3* fell apart as they relaxed on the learned potential PET-MAD, so the simulation lets it split and rejoin with no saddle, beside any path that has one. DFT didn't test that.", "reaction_energy_eV": {"rev-vdW-DF2": -0.25, "r²SCAN+rVV10": -0.22, "optB88-vdW": -0.24, "RPBE": -0.23}}, {"step": "SiCl3* → SiCl2* + Cl*", "rev-vdW-DF2": [-0.22, 0.22, 10.3, 10.7, 10.9], "r²SCAN+rVV10": [-0.31, 0.11, 11.4, 11.6, 11.7], "optB88-vdW": [-0.08, 0.37, 8.7, 9.3, 9.8], "RPBE": [-0.03, 0.39, 8.4, 9.1, 9.6], "bonds_at_the_saddle": "Si–Cl 2.92 Å", "log10_prefactor": 12.6}, {"step": "SiCl2* → SiCl* + Cl*", "rev-vdW-DF2": [-0.13, 0.1, 11.6, 11.8, 11.9], "r²SCAN+rVV10": [-0.01, 0.17, 10.9, 11.2, 11.4], "optB88-vdW": [-0.16, 0.09, 11.8, 11.9, 12.0], "RPBE": [-0.35, 0.09, 11.7, 11.9, 12.0], "bonds_at_the_saddle": "Si–Cl 2.75 Å", "log10_prefactor": 12.7}, {"step": "SiCl* → Cl* + Si*", "rev-vdW-DF2": [-0.21, 0.32, 8.9, 9.5, 9.9], "r²SCAN+rVV10": [-0.26, 0.32, 9.0, 9.6, 10.0], "optB88-vdW": [-0.17, 0.35, 8.6, 9.2, 9.7], "RPBE": [0.03, 0.52, 6.8, 7.8, 8.4], "bonds_at_the_saddle": "Si–Cl 2.28 Å", "log10_prefactor": 12.3}, {"step": "SiCl3* + Cl* → SiCl4*", "rev-vdW-DF2": [1.15, 1.55, -4.1, -1.2, 0.8], "r²SCAN+rVV10": [1.18, 1.62, -4.9, -1.9, 0.2], "optB88-vdW": [1.1, 1.54, -4.0, -1.1, 0.9], "RPBE": [1.02, 1.52, -3.9, -1.0, 1.0], "bonds_at_the_saddle": "Si–Cl 2.08 Å", "log10_prefactor": 12.4}, {"step": "SiCl4* → SiCl4(g)", "rev-vdW-DF2": [0.95, 0.95, 6.8, 8.4, 9.4], "r²SCAN+rVV10": [1.14, 1.14, 4.7, 6.6, 8.0], "optB88-vdW": [0.99, 0.99, 6.4, 8.0, 9.1], "RPBE": [-0.09, 0.0, 13.0, 13.1, 13.1], "log10_prefactor": 16.7}, {"step": "Cl* + H* → HCl*", "times": "2", "rev-vdW-DF2": [1.07, 1.12, 2.1, 4.2, 5.7], "r²SCAN+rVV10": [1.16, 1.21, 1.1, 3.4, 5.0], "optB88-vdW": [1.04, 1.11, 2.3, 4.4, 5.9], "RPBE": [0.94, 1.0, 3.4, 5.3, 6.7], "bonds_at_the_saddle": "Cl–H 1.34 Å", "log10_prefactor": 14.1}, {"step": "HCl* → HCl(g)", "times": "2", "rev-vdW-DF2": [0.49, 0.49, 9.5, 10.2, 10.7], "r²SCAN+rVV10": [0.6, 0.6, 8.3, 9.2, 9.9], "optB88-vdW": [0.49, 0.49, 9.5, 10.2, 10.7], "RPBE": [0.12, 0.12, 13.0, 13.1, 13.1], "log10_prefactor": 14.5}, {"step": "Ni* → Ni(s)", "times": "2/5", "reaction_energy_eV": {"rev-vdW-DF2": -0.06, "r²SCAN+rVV10": -0.2, "optB88-vdW": -0.02, "RPBE": 0.08}}, {"step": "1/19 Ni31Si12(s) + Si* → 31/19 NiSi(s)", "times": "4.343", "reaction_energy_eV": {"rev-vdW-DF2": -0.09, "r²SCAN+rVV10": -0.13, "optB88-vdW": -0.09, "RPBE": 0.04}}, {"step": "2 NiSi(s) → Ni2Si(s) + Si*", "times": "3.543", "reaction_energy_eV": {"rev-vdW-DF2": -0.07, "r²SCAN+rVV10": -0.05, "optB88-vdW": -0.05, "RPBE": -0.2}}, {"step": "1/2 Ni(s) + Si* → 1/2 NiSi2(s)", "times": "4/5", "reaction_energy_eV": {"rev-vdW-DF2": -0.05, "r²SCAN+rVV10": -0.16, "optB88-vdW": -0.03, "RPBE": 0.04}}, {"step": "2/3 NiSi2(s) → 1/3 Ni2Si(s) + Si*", "times": "3/5", "reaction_energy_eV": {"rev-vdW-DF2": -0.32, "r²SCAN+rVV10": -0.2, "optB88-vdW": -0.32, "RPBE": -0.39}}]}, {"dose": "H2", "sum": "8/5 Ni(cyclo[CCHCHCHCH])(Cp)* + 4/5 cyclo[CH(Si)CHCHCHCH]* + 14/5 H2(g) → 4/5 Ni2Si(s) + 4 CpH(g)", "steps": [{"step": "Ni(cyclo[CCHCHCHCH])(Cp)* → Ni(Cp)* + cyclo[CCHCHCHCH]*", "times": "8/5", "rev-vdW-DF2": [0.52, 0.58, 7.0, 8.1, 8.8], "r²SCAN+rVV10": [0.52, 0.56, 7.2, 8.2, 8.9], "optB88-vdW": [0.47, 0.59, 6.9, 8.0, 8.7], "RPBE": [0.36, 0.53, 7.5, 8.4, 9.1], "bonds_at_the_saddle": "Ni–C 2.55 Å", "log10_prefactor": 13.1}, {"step": "cyclo[CH(Si)CHCHCHCH]* → (Cp)* + Si*", "times": "4/5", "rev-vdW-DF2": [0.32, 0.67, 6.6, 7.9, 8.7], "r²SCAN+rVV10": [0.57, 0.78, 5.4, 6.9, 7.9], "optB88-vdW": [0.26, 0.63, 7.0, 8.2, 9.0], "RPBE": [0.25, 0.62, 7.1, 8.3, 9.1], "bonds_at_the_saddle": "Si–C 2.94 Å", "log10_prefactor": 13.7}, {"step": "Ni(Cp)* → Ni* + (Cp)*", "times": "8/5", "rev-vdW-DF2": [0.34, 0.6, 6.6, 7.8, 8.6], "r²SCAN+rVV10": [0.47, 0.65, 6.0, 7.3, 8.2], "optB88-vdW": [0.32, 0.58, 6.8, 7.9, 8.7], "RPBE": [0.31, 0.54, 7.2, 8.2, 9.0], "bonds_at_the_saddle": "Ni–C 2.86 Å", "log10_prefactor": 13.0}, {"step": "H2(g) → H2*", "times": "14/5", "rev-vdW-DF2": [-0.58, 0.0, 5.8, 5.7, 5.7], "r²SCAN+rVV10": [-0.73, 0.0, 5.8, 5.7, 5.7], "optB88-vdW": [-0.52, 0.0, 5.8, 5.7, 5.7], "RPBE": [-0.37, 0.0, 5.8, 5.7, 5.7]}, {"step": "H2* → 2 H*", "times": "14/5", "rev-vdW-DF2": [0.04, 0.44, 9.3, 10.0, 10.5], "r²SCAN+rVV10": [0.05, 0.41, 9.6, 10.2, 10.7], "optB88-vdW": [0.09, 0.48, 8.9, 9.6, 10.2], "RPBE": [0.01, 0.48, 8.9, 9.7, 10.2], "bonds_at_the_saddle": "H–H 1.59 Å", "log10_prefactor": 13.9}, {"step": "cyclo[CCHCHCHCH]* + H* → (Cp)*", "times": "8/5", "rev-vdW-DF2": [-0.65, 0.37, 9.1, 9.8, 10.3], "r²SCAN+rVV10": [-0.5, 0.36, 9.2, 9.9, 10.4], "optB88-vdW": [-0.74, 0.37, 9.2, 9.9, 10.4], "RPBE": [-0.62, 0.44, 8.4, 9.2, 9.8], "bonds_at_the_saddle": "C–H 1.82 Å", "log10_prefactor": 13.1}, {"step": "(Cp)* + H* → CpH*", "times": "4", "rev-vdW-DF2": [-0.37, 0.68, 5.1, 6.4, 7.3], "r²SCAN+rVV10": [-0.43, 0.64, 5.4, 6.7, 7.5], "optB88-vdW": [-0.43, 0.73, 4.6, 5.9, 6.9], "RPBE": [-0.46, 0.71, 4.7, 6.1, 7.0], "bonds_at_the_saddle": "C–H 1.59 Å", "log10_prefactor": 12.3}, {"step": "CpH* → CpH(g)", "times": "4", "rev-vdW-DF2": [2.15, 2.15, -4.3, -0.4, 2.2], "r²SCAN+rVV10": [2.41, 2.41, -7.1, -2.7, 0.3], "optB88-vdW": [2.06, 2.06, -3.3, 0.3, 2.9], "RPBE": [0.99, 0.99, 8.1, 9.8, 10.9], "log10_prefactor": 18.5}, {"step": "Ni* → Ni(s)", "times": "8/5", "values": "as above"}, {"step": "Ni(s) + Si* → NiSi(s)", "times": "8/5", "reaction_energy_eV": {"rev-vdW-DF2": -0.54, "r²SCAN+rVV10": -0.59, "optB88-vdW": -0.5, "RPBE": -0.42}}, {"step": "2 NiSi(s) → Ni2Si(s) + Si*", "times": "4/5", "values": "as above"}]}]}, "competing_reactions": {"fastest_steps_of_each_reactant_and_ligand": {"NiCp2*": [{"step": "NiCp2* → Ni(Cp)* + (Cp)*", "values": "as above"}, {"step": "NiCp2* → Ni(cyclo[CCHCHCHCH])(Cp)* + H*", "rev-vdW-DF2": [-2.35, 0.97, 4.0, 5.6, 6.8], "r²SCAN+rVV10": [-2.51, 1.0, 3.7, 5.4, 6.6], "optB88-vdW": [-2.1, 1.02, 3.5, 5.2, 6.4], "RPBE": [-1.34, 1.12, 2.4, 4.3, 5.7], "bonds_at_the_saddle": "C–H 1.98 Å", "log10_prefactor": 14.2}, {"step": "NiCp2* + H* → Ni(Cp)* + CpH*", "note": "Its top isn't a converged saddle, but is held where a learned potential's was.", "rev-vdW-DF2": [-2.84, 1.0, 3.3, 4.8], "r²SCAN+rVV10": [-2.92, 1.03, 3.2, 5.1, 6.4], "optB88-vdW": [-2.81, 1.17, 1.8, 3.9, 5.4], "RPBE": [-2.06, 1.32, 0.2, 2.6, 4.3], "log10_prefactor": 14.2}, {"step": "NiCp2* → NiCp2(g)", "rev-vdW-DF2": [1.74, 1.74, 0.0, 3.1, 5.3], "r²SCAN+rVV10": [1.61, 1.61, 1.4, 4.3, 6.3], "optB88-vdW": [1.68, 1.68, 0.7, 3.7, 5.7], "RPBE": [0.43, 0.43, 13.0, 13.1, 13.1], "log10_prefactor": 18.4}], "SiHCl3*": [{"step": "SiHCl3* → SiCl3* + H*", "rev-vdW-DF2": [-0.25, 0.04, 12.9, 13.0, 13.0], "r²SCAN+rVV10": [-0.22, 0.06, 12.7, 12.8, 12.9], "optB88-vdW": [-0.24, 0.03, 13.0, 13.0, 13.0], "RPBE": [-0.23, 0.06, 12.6, 12.7, 12.8], "bonds_at_the_saddle": "Si–H 2.23 Å", "log10_prefactor": 13.3}, {"step": "SiHCl3* → SiHCl2* + Cl*", "rev-vdW-DF2": [-0.68, 0.26, 9.6, 10.1, 10.4], "r²SCAN+rVV10": [-0.83, 0.28, 9.4, 9.9, 10.3], "optB88-vdW": [-0.53, 0.28, 9.4, 9.9, 10.3], "RPBE": [-0.44, 0.3, 9.2, 9.7, 10.1], "bonds_at_the_saddle": "Si–Cl 2.37 Å", "log10_prefactor": 12.4}, {"step": "SiHCl3* → SiHCl3(g)", "rev-vdW-DF2": [1.57, 1.57, 0.3, 3.1, 5.0], "r²SCAN+rVV10": [1.81, 1.81, -2.3, 1.0, 3.2], "optB88-vdW": [1.52, 1.52, 0.9, 3.6, 5.4], "RPBE": [0.62, 0.62, 10.4, 11.4, 12.1], "log10_prefactor": 16.9}], "H2*": [{"step": "H2* → 2 H*", "values": "as above"}, {"step": "H2* → H2(g)", "values": "as above"}], "(Cp)*": [{"step": "(Cp)* → cyclo[CCHCHCHCH]* + H*", "values": "as above"}, {"step": "(Cp)* → CHCHCHCHCH*", "rev-vdW-DF2": [0.86, 1.07, 1.0, 2.9, 4.3], "r²SCAN+rVV10": [0.86, 1.11, 0.6, 2.6, 4.0], "optB88-vdW": [0.87, 1.1, 0.7, 2.7, 4.1], "RPBE": [0.92, 1.13, 0.4, 2.4, 3.9], "bonds_at_the_saddle": "C–C 2.09 Å", "log10_prefactor": 12.4}]}, "the_precursor_alone": {"about": "One dose and purge of the precursor on the clean face at 400 °C, in rev-vdW-DF2's simulation.", "gases_given_off_less_taken_up_per_nm2": {"H2(g)": 3.5, "NiCp2(g)": -1.9, "C2H2(g)": 0.02}, "left_on_each_nm2": {"cyclo[CCCHCHCH]*": 2.9, "cyclo[CH(Si)CHCHCHCH]*": 0.53, "CHCHC*": 0.42, "C2*": 0.4, "Ni*": 0.35}, "one_of_its_routes": "12/7 Ni2Si(s) + NiCp2(g) → 1/7 Ni31Si12(s) + 2 cyclo[CCCHCHCH]* + 2 H2(g)", "steps": [{"step": "NiCp2(g) → NiCp2*", "values": "as above"}, {"step": "NiCp2* → Ni(Cp)* + (Cp)*", "values": "as above"}, {"step": "Ni(Cp)* → Ni(cyclo[CCHCHCHCH])* + H*", "times": "2", "values": "as above"}, {"step": "Ni(cyclo[CCHCHCHCH])* → Ni* + cyclo[CCHCHCHCH]*", "times": "2", "values": "as above"}, {"step": "Ni* + (Cp)* → Ni(Cp)*", "rev-vdW-DF2": [-0.34, 0.25, 9.7, 10.2, 10.6], "r²SCAN+rVV10": [-0.47, 0.18, 10.5, 10.9, 11.1], "optB88-vdW": [-0.32, 0.26, 9.6, 10.1, 10.5], "RPBE": [-0.31, 0.23, 9.9, 10.4, 10.8], "bonds_at_the_saddle": "Ni–C 2.86 Å", "log10_prefactor": 12.5}, {"step": "cyclo[CCHCHCHCH]* → cyclo[CCCHCHCH]* + H*", "times": "2", "rev-vdW-DF2": [0.2, 0.76, 6.9, 8.1, 8.9], "r²SCAN+rVV10": [0.19, 0.83, 6.1, 7.4, 8.3], "optB88-vdW": [0.21, 0.79, 6.6, 7.8, 8.7], "RPBE": [0.29, 0.81, 6.4, 7.7, 8.5], "bonds_at_the_saddle": "C–H 1.85 Å", "log10_prefactor": 14.8}, {"step": "2 H* → H2*", "times": "2", "values": "as above"}, {"step": "H2* → H2(g)", "times": "2", "values": "as above"}, {"step": "Ni* → Ni(s)", "values": "as above"}, {"step": "31/7 Ni2Si(s) → 2/7 Ni31Si12(s) + Si*", "times": "0.3871", "values": "as above"}, {"step": "Ni(s) + Si* → NiSi(s)", "values": "as above"}, {"step": "31/19 NiSi(s) → 1/19 Ni31Si12(s) + Si*", "times": "0.6129", "reaction_energy_eV": {"rev-vdW-DF2": 0.09, "r²SCAN+rVV10": 0.13, "optB88-vdW": 0.09, "RPBE": -0.04}}]}, "by_thermodynamics": {"about": "Each reactant's most favourable overall reaction by itself or with the film, whatever its rate, among the calculated solids and this network's gases, by rev-vdW-DF2's free energy at 300 °C.", "NiCp2": {"reaction": "12/7 Ni2Si(s) + NiCp2(g) → 1/7 Ni31Si12(s) + 15/2 C(s) + 5/2 CH4(g)", "electronic energy, and free energy at 200, 300 and 400 °C with each gas at 1 bar, in eV": {"rev-vdW-DF2": [-5.71, -6.38, -6.51, -6.63], "r²SCAN+rVV10": [-5.51, -6.18, -6.31, -6.43], "optB88-vdW": [-5.83, -6.5, -6.63, -6.75], "RPBE": [-4.53, -5.2, -5.33, -5.45]}, "agreement": "The functionals agree on the sign at 300 °C, where they differ by up to 1.30 eV, or 21% of its mean size."}, "SiHCl3": {"reaction": "1/4 Ni2Si(s) + SiHCl3(g) → 1/2 NiSi(s) + 3/4 SiCl4(g) + 1/2 H2(g)", "electronic energy, and free energy at 200, 300 and 400 °C with each gas at 1 bar, in eV": {"rev-vdW-DF2": [-0.1, -0.16, -0.17, -0.18], "r²SCAN+rVV10": [-0.08, -0.15, -0.16, -0.17], "optB88-vdW": [-0.07, -0.13, -0.14, -0.15], "RPBE": [0.0, -0.07, -0.07, -0.08]}, "agreement": "The functionals agree on the sign at 300 °C, where they differ by up to 0.10 eV, or 74% of its mean size."}, "H2": "none"}, "decomposition_in_the_gas": {"method": "Single points in Gaussian bases in our DFT code, on PBE0-D3(BJ) structures, for the single steps that a search with the learned potential OrbMol-v2 found likeliest. Saddles have transition-state theory's rates, and bonds that break without one a ceiling, from rejoining at every collision. The rates are for 10 Pa of the vapour in 100 Pa of N2, and are forward ones alone, so less is lost where the products rejoin. Surfaces, chains and routes of several steps aren't counted, and can be far faster. Against 5 measured rates of silanes' and aluminium alkyls' eliminations at high pressure, the rates were off by a mean factor of 18.1 in ωB97M-V, 19.8 in PBE0-D3(BJ) and 86.0 in r²SCAN-D4. As free-energy barriers, in ωB97M-V, 8 differences between them of over 0.2 eV (0.68 on average) were 29% off, and 100% had the right sign. So ωB97M-V missed our pass mark (tenfold, with differences under 50% off and 85% right in sign). No transition metal's rate was checked, nor the slowing at low pressure. These rates aren't in the simulation.", "NiCp2": {"fastest_at_400_°C": "NiCp2 → NiCp + Cp", "doubts": ["Some of these results are doubtful; see the notes after them."], "log10 of a ceiling on the calculated channels' forward rate per second at 200, 300 and 400 °C": {"ωB97M-V": [-16.3, -10.0, -5.5], "PBE0-D3(BJ)": [-17.3, -10.8, -6.2], "r²SCAN-D4": [-20.6, -13.5, -8.5], "ωB97M(2)": [-19.8, -12.8, -7.9], "CCSD(T)": [-20.6, -13.5, -8.5]}, "notes_on_the_results": {"doubts": ["ωB97M-V's energy of NiCp2 → NiCp + Cp is 38 kJ/mol below CCSD(T)'s 390 (both electronic), so the main value is unsure."]}}, "SiHCl3": {"fastest_at_400_°C": "SiHCl3 → SiCl2 + HCl", "log10 of the calculated channels' forward rate per second at 200, 300 and 400 °C": {"ωB97M-V": [-18.0, -12.5, -8.6], "PBE0-D3(BJ)": [-16.2, -11.0, -7.4], "r²SCAN-D4": [-15.6, -10.5, -7.0], "ωB97M(2)": [-18.8, -13.1, -9.2], "CCSD(T)": [-18.4, -12.8, -8.9]}}, "H2": {"fastest_at_400_°C": "H2 → 2 H", "log10 of a ceiling on the calculated channels' forward rate per second at 200, 300 and 400 °C": {"ωB97M-V": [-39.8, -31.6, -25.8], "PBE0-D3(BJ)": [-38.0, -30.1, -24.5], "r²SCAN-D4": [-39.4, -31.3, -25.6], "ωB97M(2)": [-39.8, -31.6, -25.8], "CCSD(T)": [-40.2, -31.9, -26.1]}}}}, "simulated_growth": {"about": "Simulated every 25 °C. Growth is the metal's atoms a nm² in the last cycle, and counts from 0.15. It's unlimited, as in chemical vapour deposition, if it's over 30 or if a dose of the precursor by itself still deposits over a quarter as much after 200 to 1,900 s of it, on the shared steps, which lack any traps or routes that this cycle's add. That deposit may then still be changing, by tenfold or more. What one reactant deposits otherwise is named at about that share, and etching is a net loss of the metal. Such rates assume an endless supply of gas. Self-limited growth needn't be saturated, since the cycle may clear the residues that stop a reactant by itself. A window is where growth is self-limited, the metal's share of the deposit is within 9 at.% of the film's, the precursor doesn't go on depositing with its residues, and no foreign solid is named. One is named only if it's favoured at the end of every dose (in unlimited growth, of the precursor's), among the elements and the incomplete set of compounds, nearly all binary, that were calculated. The face also has to hold over one atom a nm² of each of its foreign elements, even if only in whole ligands, so a solid may be favoured within a window too. Of several, the one that gains most for each of its atoms is named, though another may be more stable. Where the cycles swing, and no solid passes that test in all of them, one that passes it in over half of them is named. All four functionals put every checked deposition from a halide, a carbonyl or RuO4 too far uphill, by about half of its enthalpy's mean size, so a lack of growth, or etching, may be false even where they agree.", "doubt": "The precursor's carbon has no sink in the model's main runs, so any that stays shuts the face, and limits the growth by assumption. A lack of deposition by the precursor alone, or a window's upper end, is therefore no sign that it's stable. In the other limit, if its carbon can also become graphite with no barrier, which may be too easy, the precursor alone first goes on depositing at 450 °C in rev-vdW-DF2. Only bare C atoms and chains become graphite, so any other fragments can jam the face, and delay that by over 100 K. At 125 °C in r²SCAN+rVV10 the cycles don't settle, but swing, and their mean is given. Such swings need the model's uniform layer, and may not be real. Up to 400 °C the film is etched as NiCl2 in only some functionals (300 to 400 °C in RPBE), so that may be their error. At 300 °C that gas's vapour pressure is about 1e-2 Pa in rev-vdW-DF2, 1e-7 Pa in r²SCAN+rVV10, 1e-4 Pa in optB88-vdW and 1e8 Pa in RPBE. In rev-vdW-DF2 at 300 to 350 °C a dose converts or removes nearly all of the main solid in the one layer within reach, so with a deeper reach it might go on.", "rev-vdW-DF2": {"outcomes": {"50 to 150 °C": "no growth of Ni2Si", "175 to 275 °C": "self-limited growth", "300 to 350 °C": "self-limited growth; a dose converts or removes nearly all of the main solid within reach, so the amounts may depend on that assumed depth", "375 to 650 °C": "self-limited growth"}, "°C": [100, 150, 200, 250, 300, 350, 400], "Ni in a cycle": [0, 0, 1.1, 1.3, 2.0, 2.5, 2.6], "Si in a cycle": [0, 0, 0.57, 0.65, 1.0, 1.3, 1.3], "Ni from the precursor alone, with no sink for its carbon": [0, 0, 0, 0, 0, 0, 0], "Ni from the precursor alone, if its residues can form solids, and its carbon graphite, with no barrier": [0, 0, 0, 0, 0, 0, 0.022], "still_changing_in_the_last_cycle": "125 °C", "where_the_layer_swings_from_cycle_to_cycle_so_that_the_last_ones'_mean_is_given": "225 °C", "C left in broken ligands by its first dose": [15, 15, 15, 14, 15, 18, 19], "at_150_°C_where_the_cycles_give_no_growth": {"left_on_each_nm2": {"cyclo[CH(Si)CHCHCHCH]*": 2.0, "Ni(cyclo[CCHCHCHCH])(Cp)*": 1.7, "SiCl*": 1.2, "Si*": 0.5}, "most_limiting_step": "(Cp)* + H* → CpH*, in the dose and purge of H2. Its barrier on the bare face is 0.68 eV. Made ten times faster both ways, it raises the growth a few cycles later from 0.0031 to 0.0077, the most of 15 tried that pile up no residue. Over the last 20 of 200 more cycles the mean growth is 0.011 with that haste, and 0.0031 without."}}, "r²SCAN+rVV10": {"outcomes": {"50 to 75 °C": "no growth of Ni2Si", "100 to 125 °C": "no growth of Ni2Si; a dose converts or removes nearly all of the main solid within reach, so the amounts may depend on that assumed depth", "150 °C": "self-limited growth", "175 °C": "self-limited growth; a dose converts or removes nearly all of the main solid within reach, so the amounts may depend on that assumed depth", "200 to 250 °C": "self-limited growth, off the film's composition", "275 to 300 °C": "self-limited growth, off the film's composition; a dose converts or removes nearly all of the main solid within reach, so the amounts may depend on that assumed depth", "325 °C": "self-limited growth, off the film's composition, with solid SiC favoured; a dose converts or removes nearly all of the main solid within reach, so the amounts may depend on that assumed depth", "350 °C": "self-limited growth, off the film's composition; a dose converts or removes nearly all of the main solid within reach, so the amounts may depend on that assumed depth", "375 to 400 °C": "self-limited growth", "425 to 475 °C": "self-limited growth; a dose converts or removes nearly all of the main solid within reach, so the amounts may depend on that assumed depth", "500 to 650 °C": "self-limited growth"}, "°C": [100, 150, 200, 250, 300, 350, 400], "Ni in a cycle": [0, 1.1, 0.79, 0.84, 1.0, 1.4, 1.4], "Si in a cycle": [0, 0.56, 0.59, 0.81, 0.82, 1.1, 0.9], "Ni from the precursor alone, with no sink for its carbon": [0, 0, 0, 0, 0.0071, 0, 0], "Ni from the precursor alone, if its residues can form solids, and its carbon graphite, with no barrier": [0, 0, 0, 0, 0.007, 0, 0.0067], "where_the_layer_swings_from_cycle_to_cycle_so_that_the_last_ones'_mean_is_given": "125 °C", "C left in broken ligands by its first dose": [12, 13, 13, 12, 15, 15, 14], "at_125_°C_where_the_cycles_give_no_growth": {"left_on_each_nm2": {"SiCl2*": 2.0, "Ni(cyclo[CCHCHCHCH])(Cp)*": 1.7, "SiCl*": 1.4, "cyclo[CH(Si)CHCHCHCH]*": 0.51}}}, "optB88-vdW": {"outcomes": {"50 to 125 °C": "no growth of Ni2Si", "150 °C": "self-limited growth", "175 °C": "self-limited growth; a dose converts or removes nearly all of the main solid within reach, so the amounts may depend on that assumed depth", "200 to 250 °C": "self-limited growth", "275 to 350 °C": "self-limited growth; a dose converts or removes nearly all of the main solid within reach, so the amounts may depend on that assumed depth", "375 to 650 °C": "self-limited growth"}, "°C": [100, 150, 200, 250, 300, 350, 400], "Ni in a cycle": [0, 1.3, 1.5, 1.9, 2.5, 2.4, 2.1], "Si in a cycle": [0, 0.66, 0.77, 0.93, 1.2, 1.2, 1.0], "Ni from the precursor alone, with no sink for its carbon": [0, 0, 0, 0, 0.0051, 0, 0], "Ni from the precursor alone, if its residues can form solids, and its carbon graphite, with no barrier": [0, 0, 0, 0, 0.0054, 0.0065, 0.025], "still_changing_in_the_last_cycle": "50 °C", "C left in broken ligands by its first dose": [15, 15, 14, 14, 16, 20, 18], "at_125_°C_where_the_cycles_give_no_growth": {"left_on_each_nm2": {"Ni(cyclo[CCHCHCHCH])(Cp)*": 1.7, "cyclo[CH(SiCl2)CHCHCHCH]*": 1.1, "cyclo[CH(Si)CHCHCHCH]*": 0.91, "SiCl*": 0.83}, "most_limiting_step": "The face is still slowly filling with C, of which the doses remove less than they bring."}}, "RPBE": {"outcomes": {"50 to 225 °C": "no growth of Ni2Si", "250 °C": "no growth of Ni2Si; a dose converts or removes nearly all of the main solid within reach, so the amounts may depend on that assumed depth", "275 °C": "no growth of Ni2Si", "300 to 650 °C": "etching; a dose converts or removes nearly all of the main solid within reach, so the amounts may depend on that assumed depth"}, "°C": [100, 150, 200, 250, 300, 350, 400], "Ni in a cycle": [0, 0, 0, 0, -1.1, -10, -10], "Si in a cycle": [0, 0, 0, 0, -0.55, -5.0, -5.0], "Ni from the precursor alone, with no sink for its carbon": [0, 0, 0, 0, 0, 0, 0], "Ni from the precursor alone, if its residues can form solids, and its carbon graphite, with no barrier": [0, 0, 0, 0, 0, 0, 0], "C left in broken ligands by its first dose": [0, 0, 0, 0, 0, 0, 0], "at_275_°C_where_the_cycles_give_no_growth": {"left_on_each_nm2": {"Ni*": 3.2}}}, "rev-vdW-DF2, if every adsorbate crowds every other": {"50 to 175 °C": "no growth of Ni2Si", "200 to 300 °C": "self-limited growth, off the film's composition", "325 °C": "self-limited growth; a dose converts or removes nearly all of the main solid within reach, so the amounts may depend on that assumed depth", "350 to 600 °C": "self-limited growth", "625 to 650 °C": "self-limited growth; a dose converts or removes nearly all of the main solid within reach, so the amounts may depend on that assumed depth"}, "rev-vdW-DF2, if a metal atom can join or leave the film with one halogen, as at a kink": {"50 to 150 °C": "no growth of Ni2Si", "175 to 275 °C": "self-limited growth", "300 to 350 °C": "self-limited growth; a dose converts or removes nearly all of the main solid within reach, so the amounts may depend on that assumed depth", "375 to 650 °C": "self-limited growth"}}, "one_simulated_cycle": {"about": "Cycle 11 of rev-vdW-DF2's simulation at 300 °C, on each nm². Only the largest amounts are given.", "doses": [{"dose": "NiCp2", "gases_given_off_less_taken_up": {"NiCp2(g)": -2.0, "H2(g)": 0.26}, "left_after_its_purge": {"cyclo[CH(Si)CHCHCHCH]*": 2.0, "Ni(cyclo[CCHCHCHCH])(Cp)*": 1.2, "cyclo[CCCHCHCH]*": 0.92, "Ni*": 0.18}, "change_in_solids": {"Ni2Si(s)": -4.7, "Ni31Si12(s)": 0.31, "Ni3Si(s)": 0.22, "Ni3Si2(s)": -0.024}}, {"dose": "SiHCl3", "gases_given_off_less_taken_up": {"SiHCl3(g)": -270, "SiCl2(g)": 150, "H2(g)": 120, "SiCl4(g)": 120, "HCl(g)": 27, "CpH(g)": 0.08, "SiH2Cl2(g)": 0.015}, "left_after_its_purge": {"cyclo[CCCHCHCH]*": 1.5, "Cl*": 1.1, "Ni(cyclo[CCHCHCHCH])(Cp)*": 0.93, "cyclo[CH(SiCl2)CHCHCHCH]*": 0.88, "cyclo[CH(Si)CHCHCHCH]*": 0.87, "cyclo[CH(SiCl)CHCHCHCH]*": 0.15}, "change_in_solids": {"Ni2Si(s)": 4.3, "Ni31Si12(s)": -0.25, "Ni3Si(s)": -0.2}}, {"dose": "H2", "gases_given_off_less_taken_up": {"H2(g)": -4.4, "CpH(g)": 3.9, "HCl(g)": 3.3, "cyclo[CH2CH2CH2CHCH](g)": 0.1}, "left_after_its_purge": {"cyclo[CCCHCHCH]*": 1.3, "Si*": 1.1}, "change_in_solids": {"Ni2Si(s)": 1.5, "Ni31Si12(s)": -0.061, "Ni3Si2(s)": 0.025}}]}, "simulated_window_up_to_400_°C": {"rev-vdW-DF2": "175 to 400 °C", "r²SCAN+rVV10": "150 to 175 and 375 to 400 °C", "optB88-vdW": "150 to 400 °C", "RPBE": "none", "agreement": "The functionals disagree on whether there is one.", "rev-vdW-DF2, if every adsorbate crowds every other": "325 to 400 °C", "rev-vdW-DF2, if a metal atom can join or leave the film with one halogen, as at a kink": "175 to 400 °C", "what the precursor's own deposition leaves of each window if its carbon can also become graphite with no barrier": {"rev-vdW-DF2": "175 to 400 °C", "r²SCAN+rVV10": "150 to 175 and 375 to 400 °C", "optB88-vdW": "150 to 400 °C"}, "caveat": "Within rev-vdW-DF2's window, a long dose of the precursor by itself favours solid C. It might go on decomposing on that solid, which the model can't show, so a real window may end far lower.", "solids_within_a_cycle": "At 300 °C rev-vdW-DF2 favours solid C after NiCp2, by 1.28 eV an atom; and C after SiHCl3, by 0.75 eV an atom. The model keeps such atoms on top, for another dose to remove, so a real film may be less pure, or that solid.", "self-limited growth, without the window's other conditions": {"rev-vdW-DF2": "175 to 400 °C", "r²SCAN+rVV10": "150 to 400 °C", "optB88-vdW": "150 to 400 °C", "RPBE": "none"}}}